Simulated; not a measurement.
{"formula": "YHfTiIr2", "space_group": "I-4m2", "property": "optical response and colour of a metal", "method": {"name": "r²SCAN", "program": "dft", "known_error": "In our tests on 21 metals, its reflectance near 633 nm missed the measured one by 4 percentage points in the median, but by 19 to 28 in copper, TiN and AuAl₂, and in an earlier test by 38 in VN."}, "notes": ["The spectrum is that of independent particles, without local fields or spin–orbit coupling. The free electrons' damping isn't calculated, but taken as 0.1 eV. The transitions between bands are smeared by 0.1 eV, and their lifetimes, which would smooth peaks and dips, are left out.", "A reflectance is a flat surface's at normal incidence, and the colour is that of its mirror reflection in daylight. They and ε are means over polarisations. The film is free-standing and has that mean ε, and the sunlight is AM1.5G. The sphere is far smaller than the wavelength, and a value for a range is a mean over photon energy. The dip is the lowest clear local minimum from 390 to 750 nm, and its place is only rough.", "The lowest plasmon is taken as the first energy at which ε₁ rises through zero with an ε₂ under 2, or under 5 if that zero is sharp. The strongest peak of energy loss can lie far higher. Over 8 eV ε₁ often grazes zero, so the plasmon can be many eV wide, and another zero could have counted. Its energy hasn't been tested against measurement."], "values": {"unscreened_plasma_energy_of_free_electrons_eV": 3.04, "least_unscreened_plasma_energy_over_polarisations_eV": 2.99, "polarisation_of_plasmon_and_onset": "none, as they are those of the mean ε", "lowest_plasmon_eV": 13.92, "interband_onset_eV": null, "reflectance_percent": {"450 nm": 42, "550 nm": 43, "633 nm": 50, "650 nm": 50}, "permittivity_at_633_nm": {"ε1": 0.22, "ε2": 18}, "dip_in_reflectance": {"wavelength_nm": 470, "reflectance_percent": 40}, "interband_ε2": {"0.5 eV": 64, "0.75 eV": 31, "1 eV": 20, "1.25 eV": 22, "1.5 eV": 23, "2 eV": 17, "3 eV": 14, "5 eV": 12}, "colour_CIELAB": {"L*": 73, "a*": 6, "b*": 3, "C*": 7}, "sunlight_absorbed_by_an_opaque_piece_percent": 48, "daylight_through_a_10_nm_film_percent": 34, "width_of_hyperbolic_range_eV": 0.0, "absorption_of_a_small_sphere_in_water_um2_per_um3": {"400 to 700 nm": 14, "700 to 1350 nm": 6.2}, "mean_interband_ε2_from_800_to_2500_nm": 28}, "structure": {"cell": {"a": 4.333, "c": 10.893}, "sites": [["Y", "2a", 0, 0, 0], ["Hf", "2c", 0, 0.5, 0.25], ["Ti", "2d", 0, 0.5, 0.75], ["Ir", "4e", 0, 0, 0.3833]], "relaxed_in": "r²SCAN", "starting_structure": "a calculated one from the Alexandria database"}, "ground_state": {"method": "r²SCAN", "program": "dft", "energy_above_hull_meV_per_atom": 45, "magnetic_order": "none"}, "notes_on_the_results": {"notes": ["The free electrons' plasma energy is 3.04 eV (3.0 across c and 3.1 along c). The mean ε₁ first rises through zero at 1.04 eV, but with an ε₂ of 21 that is too damped to count as a plasmon. The lowest zero that is sharp, or has little loss, is the plasmon at 13.92 eV.", "Up to 8 eV, the mean ε₂ of the transitions between bands has a local peak of 15 at 3.2 eV. It is already over 1 at 0.3 eV, the lowest energy that is looked at, so no onset is given. A clear window, in which it stays under 1 just above the plasmon, is looked for only where the plasmon lies under 5 eV.", "At 633 nm, by axis, ε is 3.3 + 14i across c and −6.0 + 24i along c. Depending on the polarisation, it reflects 44% across c and 62% along c, a contrast of 17 points by the unrounded values.", "The absorption of a small sphere of it in water has no strong, clear peak between 0.5 and 5 eV, but rises to 43 μm² per μm³ by 5 eV. The sphere's plasmon needs ε₁ near −3.5 and a small ε₂.", "From 1.62 eV to 2.66 eV, ε₁ is negative for one polarisation and positive for another, and that is the widest of several such stretches. But to count as hyperbolic it has to be larger in size than ε₂ in both, and no such range is 0.05 eV wide. Within that stretch it comes nearest at 2.18 eV, where ε is 3.6 + 11i across c and −5.3 + 16i along c."]}, "run_times": {"this_property": ["r²SCAN single point with independent-particle optics (5 atoms, 576 k-points, 97 bands, k·p interpolation between the k-points): 2.2 min on 4 vCPUs (Intel Xeon)."]}}